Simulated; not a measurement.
{"formula": "Bi3FeO7", "space_group": "P2_1", "property": "refractive index and optical absorption", "method": {"name": "r²SCAN+U by independent particles, moved to HSE06's gap, without excitons, local fields, phonons or spin–orbit coupling", "program": "dft", "known_error": "We have no test on magnets, and in our tests on 54 other crystals with direct gaps over 1.2 eV, it missed the refractive index measured below the gap by 3% on average."}, "notes": ["Spin–orbit coupling, which is left out, may change the gap and this spectrum.", "The onsets share the error of HSE06's gap. In our tests on 44 magnetic insulators of 3d metals, HSE06 missed the measured gap, mostly an edge of absorption, by 0.7 eV on average, and was usually too wide.", "Coordinates of k are in the reciprocal axes of the conventional cell.", "The remaining notes are on the crystal's structure and ground state.", "The ground state's two gaps alone don't show whether spin–orbit coupling has inverted the bands.", "In our tests on oxides, the gap in r²SCAN with a U missed measured ones by 0.5 eV on average, and was about as often too wide as too narrow.", "r²SCAN+U can choose the wrong magnetic order, or give one to a crystal that really has none."], "structure": {"cell": {"a": 6.353, "b": 7.566, "c": 6.684, "beta": 107.32}, "sites": [["Bi", "2a", 0.0104, 0, 0.4937], ["Bi", "2a", 0.4434, 0.7397, 0.4329], ["Bi", "2a", 0.4516, 0.483, 0.9815], ["Fe", "2a", 0.0138, 0.2511, 0.0164], ["O", "2a", 0.053, 0.289, 0.3079], ["O", "2a", 0.0828, 0.6962, 0.3111], ["O", "2a", 0.109, 0.5007, 0.9503], ["O", "2a", 0.3124, 0.82, 0.091], ["O", "2a", 0.3423, 0.2085, 0.0362], ["O", "2a", 0.3482, 0.4967, 0.6494], ["O", "2a", 0.4248, 0.0099, 0.6942]], "relaxed_in": "r²SCAN+U (U = 2.5 eV on Fe)", "starting_structure": "a calculated one from the Alexandria database"}, "values": {"refractive_index_at_long_wavelengths": 2.56, "electronic_permittivity": 6.58, "refractive_index_at_589_nm": 2.73, "refractive_index_at_589_nm_by_polarisation": {"at 49° from c": 2.65, "along b": 2.72, "at 32° from a": 2.87}, "birefringence_at_long_wavelengths": 0.12, "birefringence_at_589_nm": 0.225, "abbe_number": null, "onset_of_direct_absorption_at_1_per_μm_eV": 1.69, "onset_above_band_gap_eV": 0.24, "onset_of_direct_absorption_at_10_per_μm_eV": 1.98, "direct_absorption_at_589_nm_per_μm": 15, "efficiency_of_an_ideal_solar_cell_0.5_μm_thick_by_direct_absorption_percent": 26.1}, "ground_state": {"method": "r²SCAN+U", "program": "dft", "energy_above_hull_meV_per_atom": 63, "magnetic_order": "antiferromagnetic"}, "notes_on_the_results": {"notes": ["Every transition is moved up by 0.68 eV, which makes the least direct gap 1.48 eV, as in HSE06. The band gap in HSE06 is 1.45 eV, and without phonons nothing is absorbed between the two.", "The transition across r²SCAN+U's least direct gap, at the zone-boundary point k = (0.5, 0.5, 0), is weak: its Kane energy 2|p|²/m is 0.06 eV, as a mean over polarisations. No transition at that point up to 3.0 eV higher has a mean Kane energy of 1 eV.", "Some polarisation reaches 1 per μm at 1.52 eV, and at 1.87 eV all of them do, a spread of 0.35 eV. The first polarisation lies at 5° from a and the last at 17° from c, 61° apart.", "Up to 8 eV, the mean ε₂, smoothed, has peaks of 3.3 at 2.1 eV, 3.9 at 3.4 eV, 4.2 at 4.3 eV and 6.7 at 7.4 eV.", "Light of 589 nm lies above the direct gap, so the index there is the real part of a complex one, which we haven't tested and which can change fast with the wavelength. The mean index doesn't rise from 656 nm to 486, where it is 3.14 and 2.60, so it has no Abbe number.", "Sunlight (AM1.5G) offers 30.7 mA/cm² above the band gap of 1.45 eV, of which a film 500 nm thick on a mirror, with no reflection at its front, absorbs 24.6. With only the radiative loss of a perfect absorber with that gap, a film's efficiency would be 26.1%.", "In a magnet one shift for all transitions is crude, and those within an ion's own shell, which colour many such crystals, are missing. With Bi, spin–orbit coupling could lower the edge by as much as 1.2 eV. If p, d or f levels of Bi form a band edge, spin–orbit coupling mixes them, which can brighten a weak or forbidden transition, though not one that parity forbids, and can shrink the spread between polarisations.", "The remaining notes are on the crystal's structure and ground state.", "The crystal's relaxation began in space group C222_1 with 22 atoms in the primitive cell, and didn't keep that symmetry."]}, "run_times": {"this_property": ["HSE06 single point with band energies (22 atoms, 24 k-points, bands at 3 k-points, spin-polarised): 7.7 min on 16 vCPUs (AMD EPYC).", "r²SCAN+U single point with independent-particle optics, 2 runs (22 atoms, 128 k-points, spin-polarised): 71 s (1 k-point for the optics, 39 empty bands) and 29 min (76 empty bands) on 16 vCPUs (AMD EPYC).", "Together these used 10 vCPU-hours."]}}